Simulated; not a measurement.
{"formula": "AlCrO4", "space_group": "Cmmm", "property": "magnetic moments under pressure", "method": {"name": "r²SCAN+U (U = 1 eV on Cr), from cells of slightly less and more volume with the shape and atoms relaxed, at 0 K", "program": "dft", "known_error": "In our tests of r²SCAN on three strongly magnetic metals, the net moment's fall with pressure was within 12% of the measured one in two of them, but three times too small in YFe₂, and in 29 crystals whose d ln m/d ln V was 1 or more, another meta-GGA found no magnetic order in half, and typically differed by a factor of two in the rest."}, "notes": ["The remaining notes are on the crystal's structure and ground state.", "r²SCAN+U can choose the wrong magnetic order, or give one to a crystal that really has none."], "caution": "Some of these results are doubtful; see the notes after them.", "structure": {"cell": {"a": 6.098, "b": 6.255, "c": 2.857}, "sites": [["Al", "2a", 0, 0, 0], ["Cr", "2c", 0.5, 0, 0.5], ["O", "4h", 0.2024, 0, 0.5], ["O", "4i", 0, 0.3034, 0]], "relaxed_in": "r²SCAN+U (U = 1 eV on Cr)", "starting_structure": "a calculated one from the Alexandria database"}, "values": {"log_moment_slope_with_log_volume": null, "hydrostatic_bulk_modulus_GPa": 220}, "ground_state": {"method": "r²SCAN+U", "program": "dft", "energy_above_hull_meV_per_atom": 105, "magnetic_order": "ferromagnetic"}, "notes_on_the_results": {"notes": ["With 2% less and more volume (steps of 0.02 in ln V), and the shape and atoms relaxed, in the same magnetic order, the pressure changes by +4.81 and −3.97 GPa, which is a bulk modulus of 220 GPa. Each 1% of volume changes a by 0.35%, b by 0.42% and c by 0.24%.", "The integral of the spin density's size, which is 0.35 μB per atom, changes by −6.71% when squeezed and by +12.17% when stretched. Those make no single slope, as where the spin state changes. The squeezed side alone gives a d ln m/d ln V of 3.36 and the stretched side 6.08, and neither counts as a result.", "The remaining notes are on the crystal's structure and ground state.", "The crystal comes out as a metal with its U, which suits insulators: a U favours moments, and an order of charges or orbitals that would open a gap can be missed."]}, "run_times": {"this_property": ["r²SCAN+U relaxation in a fixed cell, 6 runs (6 atoms, 1,584 k-points, spin-polarised): from 10 s (4 steps) to 16 s (3 steps) on 16 vCPUs, summing to 82 s."]}}